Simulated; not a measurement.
{"formula": "PdF4", "space_group": "Fdd2", "property": "Pockels effect", "method": {"name": "r²SCAN perturbation theory for χ⁽²⁾, the Raman tensors, the Born charges and the vibrations at Γ, in a clamped cell at 0 K and at low optical frequency", "program": "The DFT code, with our own scripts for combining those by Veithen, Gonze and Ghosez's formula", "known_error": "In our tests on three crystals whose gaps in r²SCAN are under 1.5 eV, CdSe's r was 0.9 times the measured one, GaAs's 1.4 times, and CuCl's had the wrong sign."}, "notes": ["r is in Voigt's notation, with x, y and z along a, b and c. Symmetry gives the entries that aren't listed, and all change sign in the inverted crystal.", "Each largest value is over all polarisations of the light and directions of the field. The field's sense, which isn't given, is the one that makes r positive, and its parts' signs follow that.", "A field E changes the refractive index n by −n³rE/2.", "A direction in square brackets is a lattice vector's.", "The remaining notes are on the crystal's structure and ground state.", "In our tests on compounds of Rh, Ir, Pd, Pt or Au with oxygen or a halogen, the gap in r²SCAN was typically 30 to 50% narrower than HSE06's, which may itself be too wide."], "structure": {"cell": {"a": 9.159, "b": 9.426, "c": 5.793}, "sites": [["Pd", "8a", 0, 0, 0], ["F", "16b", 0.1132, 0.0894, 0.7807], ["F", "16b", 0.1144, 0.0915, 0.2589]], "relaxed_in": "r²SCAN", "starting_structure": "a calculated one from the Materials Project"}, "values": {"largest_r_pm_per_V": 5.91, "largest_n3r_pm_per_V": 46.6, "largest_n3r_over_the_permittivity_along_the_field_pm_per_V": 11.3, "of_the_largest_r": {"light_polarised": "at θ = 50° from z and φ = 0° from x", "field": "at θ = 69° from z and φ = 0° from x", "electrons_part_pm_per_V": 7.29, "ions_part_pm_per_V": -1.38, "clamped_permittivity_along_the_field": 5.26, "vibrations_that_give_most": [{"frequency_cm-1": 662, "part_pm_per_V": -0.54, "kinetic_energy": "82% on F and 18% on Pd"}, {"frequency_cm-1": 539, "part_pm_per_V": -0.4, "kinetic_energy": "79% on F and 21% on Pd"}, {"frequency_cm-1": 669, "part_pm_per_V": -0.28, "kinetic_energy": "81% on F and 19% on Pd"}]}, "of_the_largest_n3r": {"light_polarised": "at θ = 61° from z and φ = 0° from x", "field": "along [101]", "refractive_index": 2.018, "r_pm_per_V": 5.67, "electrons_part_pm_per_V": 6.91, "ions_part_pm_per_V": -1.24, "vibrations_that_give_most": [{"frequency_cm-1": 536, "part_pm_per_V": -0.46, "kinetic_energy": "98% on F"}, {"frequency_cm-1": 662, "part_pm_per_V": -0.41, "kinetic_energy": "82% on F and 18% on Pd"}]}, "of_the_largest_n3r_over_the_permittivity": {"light_polarised": "along a", "field": "along c", "refractive_index": 2.101, "r_pm_per_V": 4.42, "electrons_part_pm_per_V": 5.02, "ions_part_pm_per_V": -0.6, "clamped_permittivity_along_the_field": 3.63, "vibrations_that_give_most": [{"frequency_cm-1": 536, "part_pm_per_V": -0.94, "kinetic_energy": "98% on F"}, {"frequency_cm-1": 669, "part_pm_per_V": -0.68, "kinetic_energy": "81% on F and 19% on Pd"}]}, "r_pm_per_V": {"r51": 5.63, "r13": 4.42, "r42": 3.89, "r23": 3.19, "r33": -1.34}, "electrons_parts_pm_per_V": {"r51": 6.84, "r13": 5.02, "r42": 5.06, "r23": 3.68, "r33": -0.34}, "ions_parts_pm_per_V": {"r51": -1.21, "r13": -0.6, "r42": -1.17, "r23": -0.49, "r33": -1.0}, "refractive_indices_for_light_polarised": {"along a": 2.101, "along b": 2.111, "along c": 1.801}}, "ground_state": {"method": "r²SCAN", "program": "dft", "energy_above_hull_meV_per_atom": 0, "magnetic_order": "none"}, "notes_on_the_results": {"notes": ["The electrons' response keeps r²SCAN's own gap, which is about 1.3 eV on its k-mesh, though a mesh can miss the band edges. The cell is clamped, as above its acoustic resonances, so the part that a piezoelectric strain adds is left out.", "The remaining notes are on the crystal's structure and ground state.", "The crystal's relaxation began in space group Cc with 10 atoms in the primitive cell, and ended within 0.03 Å of the higher symmetry of space group Fdd2."]}, "run_times": {"this_property": ["r²SCAN DFPT Raman tensors and χ⁽²⁾ with their ground state (10 atoms, 5×5×5 k-mesh, further k-points of its own for the field's response): 70 s on 16 vCPUs (Intel Xeon).", "r²SCAN DFPT Γ-point phonons, permittivity and Born charges with their ground state (10 atoms, 6×6×6 k-mesh, further k-points of its own for the field's response): 55 s on 16 vCPUs (Intel Xeon).", "Together these used 33 vCPU-minutes."]}}